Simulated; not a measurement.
{"formula": "GeTe2", "space_group": "I-42d", "property": "quasiparticle band gap", "method": {"name": "G₀W₀ from r²SCAN, without phonons or spin–orbit coupling, but for the values that name the coupling", "program": "dft", "known_error": "In our tests on 16 semiconductors with heavy atoms, none an oxide, G₀W₀ from r²SCAN missed the measured band gap by 0.2 eV on average without spin–orbit coupling, and by 0.13 with it."}, "notes": ["For the gap with spin–orbit coupling, each band edge is moved as the coupling moves it in r²SCAN.", "The DFT code gives the quasiparticle levels, and our own scripts extrapolate them in plane waves and k-points and interpolate them onto a denser mesh of k-points.", "Coordinates of k are in the reciprocal axes of the conventional cell."], "values": {"band_gap_eV": 0.96, "gap_type": "indirect", "valence_top_at": "Γ", "conduction_bottom_at": "zone-boundary point k = (0, 0, 1)", "least_direct_gap_eV": 1.72, "least_direct_gap_at": "Γ", "numerical_error_eV": 0.06, "quasiparticle_weight_at_valence_top": 0.75, "quasiparticle_weight_at_conduction_bottom": 0.77, "gap_between_the_same_states_in_r²SCAN_eV": 0.42, "gap_between_the_same_states_with_bare_exchange_eV": 5.1, "band_gap_with_spin_orbit_eV": 0.8, "least_direct_gap_with_spin_orbit_eV": 1.45}, "measured": ["Measured on GeTe2 (phase not stated): optical gap 0.82 eV (film, annealed at 100 °C, partly crystallised, Tauc plot).", "Measured on GeTe2 (amorphous): optical gap 0.85 eV (film, as-deposited by vacuum evaporation, Tauc plot).", "Measured on GeTe2 (phase not stated): optical gap 0.7 eV (film, crystallised by annealing at 200 C, 100 nm thick, Tauc plot)."], "structure": {"cell": {"a": 6.147, "c": 10.747}, "sites": [["Ge", "4a", 0, 0, 0], ["Te", "8d", 0.2611, 0.25, 0.125]], "relaxed_in": "r²SCAN+rVV10", "starting_structure": "a calculated one from the Alexandria database"}, "ground_state": {"method": "r²SCAN+rVV10", "program": "dft", "energy_above_hull_meV_per_atom": 25, "band_gap_eV": 0.4, "band_gap_with_spin_orbit_eV": 0.23, "magnetic_order": "none"}, "notes_on_the_results": {"notes": ["G₀W₀ starts from r²SCAN without rVV10, whose gap on this structure is 0.42 eV.", "On 64 k-points, with the screening and the empty bands cut off at 100 eV, G₀W₀'s gap is an unconverged 0.90 eV. Extrapolating the mesh, from 32 and 64 points, changes that by +0.02 eV. Extrapolating the basis, by runs with harder PAW files and cutoffs of up to 260 eV on a coarser mesh, and by a remainder that is fitted to higher cutoffs in small cells, changes it by +0.04 eV. The numerical error is about ±0.06 eV, mostly from the basis."]}, "run_times": {"this_property": ["G₀W₀@r²SCAN quasiparticle energies with their ground state, 5 runs (6 atoms): from 9 s (4 k-points, 507 bands, 100 eV screening cutoff) to 83 s (4 k-points, 1,979 bands, 260 eV screening cutoff) on 4 vCPUs, summing to 3.1 min.", "G₀W₀@r²SCAN quasiparticle energies with their ground state (6 atoms, 4×4×4 k-mesh, 507 bands, 100 eV screening cutoff): 24 s on 16 vCPUs (Intel Xeon).", "r²SCAN+rVV10 single point with band energies, 2 runs (6 atoms, 5×5×5 k-mesh): 8 s (bands at 2 k-points) and 19 s (bands at 10 k-points) on 4 vCPUs (Intel Xeon).", "r²SCAN single point, 2 runs (6 atoms): 12 s (200 k-points) and 13 s (75 k-points) on 4 vCPUs (AMD EPYC).", "r²SCAN single point with band energies, 2 runs (6 atoms, 5×5×5 k-mesh): 10 s (bands at 6 k-points) and 29 s (bands at 70 k-points) on 4 vCPUs (AMD EPYC).", "r²SCAN+SOC single point with band energies (6 atoms, 75 k-points, with a search for the band edges over many further k-points): 23 s on 4 vCPUs (AMD EPYC 9R45).", "r²SCAN single point with band energies (6 atoms, 5×5×5 k-mesh, bands at 2 k-points): 6 s on 4 vCPUs (Intel Xeon 6975P-C).", "Together these used 27 vCPU-minutes."]}}